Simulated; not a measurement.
{"formula": "Tb3NS3", "space_group": "Pnma", "property": "lattice thermal conductivity", "of": {"temperature_K": 600}, "method": {"name": "the phonons' Boltzmann equation with three-phonon, four-phonon and isotope scattering, and wave-like tunnelling between branches, on forces from r²SCAN", "program": "Our DFT code, phono3py 4.13 and FourPhonon 1.3, with our own scripts for the force constants", "known_error": "In our test of r²SCAN near 300 K on 44 crystals that are bonded in three dimensions, it lay typically 13% above single crystals' measured values and 50% above polycrystals', and one in ten was off by a factor of 2."}, "notes": ["The crystal is taken as perfectly ordered, and any mixing of its elements on one kind of site, as in a solid solution, would usually lower the conductivity, and greatly if their masses differ widely.", "The conductivity is a mean over directions, for the perfect lattice as it is at 0 K, whether or not that survives to this temperature.", "The force constants were fitted to the forces in 50 randomly displaced supercells, with Born charges found by perturbation theory in our DFT code with r²SCAN.", "The strongest bonds set the cubic forces' share, which says little of a loosely held atom.", "The carriers' medians are weighted by the heat that each mode carries, and that of the free path needn't be the product of the other two. These medians follow whichever modes still carry the heat, so more scattering can raise them.", "The carriers' speed along a direction is only its part that way, and the figures that name no direction are of the mean.", "Branches are counted from the lowest at each wavevector.", "The phonons' mesh has 195 wavevectors, and a listed mode's share of the heat is that of all its equivalent wavevectors together. The modes nearest Γ also stand for the longer waves that the mesh misses, so their shares, and those of the lowest frequencies, depend on the mesh.", "Tunnelling between branches is in the conductivity, and is left out of the shares of the heat and of the medians.", "The 4f levels of Tb, which scatter phonons and hold heat in a real crystal, are left out.", "An element's sites are numbered in the order in which the structure lists them.", "Wavevectors q are in the reciprocal axes of the conventional cell.", "Our tests of these vibrations against measurement had no crystal with a partly filled 4f shell in the core.", "The remaining notes are on the crystal's structure and ground state.", "Tb is calculated as trivalent, with its 4f electrons held in the core, so their moment and levels are left out. Its PAW file is pslibrary's, regenerated with an added f projector that was set by agreement with VASP.", "The gap in r²SCAN is typically 20 to 30% too narrow, by our tests."], "caution": "The crystal's structure or ground state is in some doubt; see the notes after the results.", "values": {"conductivity_W_per_m_K": 1.4, "conductivity_by_axis_W_per_m_K": {"a": 1.0, "b": 2.3, "c": 0.78}, "isotopically_pure_conductivity_W_per_m_K": 1.4, "conductivity_in_100_nm_grains_W_per_m_K": 1.2, "conductivity_by_axis_within_one_100_nm_grain_W_per_m_K": {"a": 0.82, "b": 2.0, "c": 0.66}, "frequency_below_which_heat_is_carried_in_100_nm_grains_cm-1": {"50%": 54, "90%": 231}, "percent_of_heat_by_the_lowest_three_branches_in_100_nm_grains": 43, "lattice_thermal_diffusivity_mm2_per_s": 0.73, "isochoric_heat_capacity_MJ_per_m3_K": 1.89, "heat_carriers": {"median_free_path_nm": 9.3, "median_speed_km_per_s": 1.9, "median_lifetime_ps": 5.1, "percent_of_heat_capacity_that_carries_half_the_heat": 1.2}, "heat_carriers_along_the_best_direction": {"median_speed_km_per_s": 1.5, "median_lifetime_ps": 3.4, "percent_of_heat_capacity_that_carries_half_the_heat": 2.0}, "heat_carriers_along_the_worst_direction": {"median_speed_km_per_s": 1.7, "median_lifetime_ps": 10, "percent_of_heat_capacity_that_carries_half_the_heat": 0.16}, "frequency_below_which_heat_is_carried_cm-1": {"50%": 47, "90%": 177}, "percent_of_heat_by_frequency_cm-1": {"0 to 50": 55, "50 to 100": 25, "100 to 150": 9, "150 to 200": 2, "200 to 250": 2, "250 to 300": 1, "300 to 350": 0, "350 to 400": 0, "400 to 450": 1, "over 450": 5}, "percent_of_heat_by_branch": {"1": 17, "2": 20, "3": 15, "4": 3, "5": 5, "6": 3, "7 to 84": 37}, "modes_that_carry_the_most_heat": [{"branch": 3, "at": "q = (0, 1/13, 0)", "equivalent_wavevectors": 2, "frequency_cm-1": 32, "speed_km_per_s": 4.6, "lifetime_ps": 19, "percent_of_heat": 4.4}, {"branch": 2, "at": "q = (1/5, 0, 0)", "equivalent_wavevectors": 2, "frequency_cm-1": 14, "speed_km_per_s": 2.5, "lifetime_ps": 65, "percent_of_heat": 3.3}, {"branch": 3, "at": "q = (1/5, 0, 0)", "equivalent_wavevectors": 2, "frequency_cm-1": 24, "speed_km_per_s": 4.1, "lifetime_ps": 21, "percent_of_heat": 3.0}, {"branch": 2, "at": "q = (1/5, 1/13, 0)", "equivalent_wavevectors": 4, "frequency_cm-1": 23, "speed_km_per_s": 2.6, "lifetime_ps": 23, "percent_of_heat": 2.8}, {"branch": 3, "at": "q = (1/5, 1/13, 0)", "equivalent_wavevectors": 4, "frequency_cm-1": 37, "speed_km_per_s": 4.0, "lifetime_ps": 8.0, "percent_of_heat": 2.4}, {"branch": 1, "at": "q = (0, 0, 1/3)", "equivalent_wavevectors": 2, "frequency_cm-1": 21, "speed_km_per_s": 2.2, "lifetime_ps": 29, "percent_of_heat": 2.2}, {"branch": 1, "at": "q = (1/5, 1/13, 0)", "equivalent_wavevectors": 4, "frequency_cm-1": 22, "speed_km_per_s": 2.4, "lifetime_ps": 20, "percent_of_heat": 2.1}, {"branch": 5, "at": "q = (0, 1/13, 1/3)", "equivalent_wavevectors": 4, "frequency_cm-1": 48, "speed_km_per_s": 3.7, "lifetime_ps": 7.1, "percent_of_heat": 2.1}], "heat_capacity_weighted_anharmonic_linewidth_percent_of_frequency": 3.9, "cubic_forces_at_classical_thermal_displacements_percent_of_harmonic": 23, "four_phonon_percent_of_heat_carrying_phonons_scattering": 12, "tunnelling_percent_of_conductivity": 16}, "structure": {"cell": {"a": 11.979, "b": 3.843, "c": 12.904}, "sites": [["Tb", "4c", 0.048, 0.25, 0.1434], ["Tb", "4c", 0.0668, 0.25, 0.6317], ["Tb", "4c", 0.2115, 0.25, 0.86], ["N", "4c", 0.0349, 0.25, 0.7982], ["S", "4c", 0.0931, 0.25, 0.4], ["S", "4c", 0.2759, 0.25, 0.1919], ["S", "4c", 0.3671, 0.25, 0.4908]], "relaxed_in": "r²SCAN", "starting_structure": "a calculated one from the Materials Project"}, "ground_state": {"method": "r²SCAN", "program": "our DFT code", "energy_above_hull_meV_per_atom": 3, "magnetic_order_without_4f_moments": "none"}, "notes_on_the_results": {"notes": ["The conductivity would be 13% higher without four-phonon scattering, and 2% lower in the relaxation-time approximation.", "Our own correction for the longest sound waves, which phono3py's mesh samples poorly, gives 11% of the conductivity.", "The grains' walls are taken to scatter every phonon. The conductivity in grains includes 0.22 W/(m K) of tunnelling, which was calculated again with the walls' scattering added to the modes' widths. The values by axis within one grain include tunnelling.", "Tunnelling isn't calculated again for the mean values without four-phonon scattering and with one isotope of each element, but is held at 0.22 W/(m K).", "By the fitted force constants, the lowest optical mode at Γ is 39 cm⁻¹, moving the atoms mostly along b, with 84% of its kinetic energy on Tb (39% on Tb2 and 28% on Tb1) and 14% on S; and the lowest mode of the waves that double the cell, at q = (1/2, 0, 0), is 26 cm⁻¹, moving the atoms mostly along b, with 82% of its kinetic energy on Tb (31% on Tb2 and 27% on Tb1) and 15% on S. Under 40 cm⁻¹ the fit can be off by tens of cm⁻¹, and can hide a weak instability. A mode can be low because its atoms are heavy, so these shares needn't show which atom is held most loosely.", "A separate calculation of its harmonic spectrum, by frozen waves, found no imaginary mode at its own wavevectors.", "The remaining notes are on the crystal's structure and ground state.", "Learned potentials relaxed some other structures of this formula and put them higher, and DFT didn't calculate them, so one may still be lower."]}, "run_times": {"this_property": ["Drawing of randomly displaced supercells: 2 s on 4 vCPUs (AMD EPYC).", "Our DFT code, r²SCAN single point, 54 runs: from 21 s (84 atoms, 5 k-points) to 2.3 min (140 atoms, 2×2×2 k-mesh) on 16 vCPUs (AMD EPYC), summing to 41 min.", "Our DFT code, r²SCAN DFPT permittivity and Born charges with their ground state (28 atoms, 32 k-points, 192-point k-mesh for the field's response in a reduced basis): 12 min on 16 vCPUs (AMD EPYC).", "phono3py and FourPhonon, phonon Boltzmann transport with three-phonon scattering and randomly sampled four-phonon processes, after a fit of force constants to given forces (28 atoms, 195 three-phonon q-points): 6.2 min on 16 vCPUs (Intel Xeon).", "Together these used 16 vCPU-hours."]}}